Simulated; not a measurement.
{"formula": "Tl5AsBr8", "space_group": "F-43m", "property": "band gap", "method": {"name": "HSE06, without phonons or spin–orbit coupling, but for the values that name the coupling", "program": "dft", "known_error": "In our tests on 150 semiconductors to which it gave 1 to 4 eV, HSE06 missed the measured gap by 0.3 eV on average, and was up to about 1 eV too narrow in ionic ones."}, "notes": ["The change that spin–orbit coupling makes to the gap is from HSE06 made self-consistent with it.", "In our tests on five halides of Tl or Pb, HSE06's gap with the coupling was 0.4 to 1.0 eV narrower than the measured one."], "structure": {"cell": {"a": 13.106}, "sites": [["Tl", "4a", 0, 0, 0], ["Tl", "16e", 0.6243, 0.6243, 0.6243], ["As", "4c", 0.25, 0.25, 0.25], ["Br", "16e", 0.3608, 0.3608, 0.3608], ["Br", "16e", 0.8609, 0.8609, 0.8609]], "relaxed_in": "r²SCAN+rVV10", "starting_structure": "a calculated one from the Alexandria database"}, "values": {"band_gap_eV": 2.56, "gap_type": "indirect", "valence_top_at": "Γ", "conduction_bottom_at": "X", "least_direct_gap_eV": 2.69, "least_direct_gap_at": "Γ", "band_gap_with_spin_orbit_eV": 2.46, "least_direct_gap_with_spin_orbit_eV": 2.59}, "ground_state": {"method": "r²SCAN+rVV10", "program": "dft", "energy_above_hull_meV_per_atom": 130, "band_gap_eV": 2.17, "band_gap_with_spin_orbit_eV": 2.09, "magnetic_order": "none"}, "run_times": {"this_property": ["HSE06 single point with band energies (14 atoms, 16 k-points, bands at 2 k-points): 31 s on 16 vCPUs (Intel Xeon).", "HSE06 single point (14 atoms, 2×2×2 k-mesh): 6 s on 16 vCPUs (AMD EPYC).", "HSE06+SOC single point (14 atoms, 2×2×2 k-mesh): 54 s on 16 vCPUs (Intel Xeon).", "Together these used 24 vCPU-minutes."]}}